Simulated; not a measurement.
{"formula": "Cs2KTl3Br6", "space_group": "C2/m", "property": "electric field gradients and quadrupole couplings", "method": {"name": "r²SCAN+rVV10", "program": "dft", "known_error": "In our tests on 74 crystals, 83 quadrupole couplings of various elements lay typically 10% from the measured ones, and within 25% four times in five, though small ones can be far off."}, "notes": ["The gradients are for atoms at rest. Vzz is the tensor's principal value of largest size. A coupling is the size of eQVzz/h, for the isotope's tabulated quadrupole moment Q (Stone, IAEA, INDC(NDS)-0833, 2021). A site's number counts its element's sites in the structure's order.", "Spin–orbit coupling is left out, which can move the gradients at and beside Tl. In our tests it moved some heavy elements' by next to nothing, and Bi's in Bi₂Se₃ by over half.", "We haven't compared a gradient at Tl1 and Tl2 with measurement, so the known error doesn't cover it.", "The remaining notes are on the crystal's structure and ground state.", "Without spin–orbit coupling, the gap in r²SCAN+rVV10 of a halide of Tl or Pb is typically about 10% too narrow.", "With spin–orbit coupling a gap in r²SCAN+rVV10 is usually too narrow, so it needn't be nearer the real one than the gap without."], "caution": "Some of these results are doubtful; see the notes after them.", "structure": {"cell": {"a": 19.703, "b": 5.06, "c": 9.088, "beta": 89.87}, "sites": [["Cs", "4i", 0.3169, 0, 0.7528], ["K", "2a", 0, 0, 0], ["Tl", "2c", 0, 0, 0.5], ["Tl", "4i", 0.34, 0, 0.2528], ["Br", "4i", 0.1613, 0, -0.0207], ["Br", "4i", 0.1641, 0, 0.5148], ["Br", "4i", 0.497, 0, 0.2466]], "relaxed_in": "r²SCAN+rVV10", "starting_structure": "a calculated one from the Alexandria database"}, "values": {"sites": {"Cs": {"Vzz_1e21_V_per_m2": -3.18, "asymmetry": 0.98, "isotope": "133Cs", "quadrupole_coupling_size_MHz": 0.264, "highest_NQR_line_MHz": 0.051}, "K": {"Vzz_1e21_V_per_m2": -1.43, "asymmetry": 0.67, "isotope": "39K", "quadrupole_coupling_size_MHz": 2.08, "highest_NQR_line_MHz": 1.12}, "Tl1": {"Vzz_1e21_V_per_m2": -9.69, "asymmetry": 0.37}, "Tl2": {"Vzz_1e21_V_per_m2": -3.76, "asymmetry": 0.75}, "Br1": {"Vzz_1e21_V_per_m2": -2.88, "asymmetry": 0.66, "Vzz_axis": "along a (towards a neighbouring K)", "isotope": "79Br", "quadrupole_coupling_size_MHz": 21.5, "highest_NQR_line_MHz": 11.5}, "Br2": {"Vzz_1e21_V_per_m2": -0.84, "asymmetry": 0.52, "Vzz_axis": "at 76° to its shortest bond (to Tl)", "isotope": "79Br", "quadrupole_coupling_size_MHz": 6.29, "highest_NQR_line_MHz": 3.29}, "Br3": {"Vzz_1e21_V_per_m2": 3.86, "asymmetry": 0.73, "Vzz_axis": "towards a neighbouring Tl", "isotope": "79Br", "quadrupole_coupling_size_MHz": 28.8, "highest_NQR_line_MHz": 15.7}}}, "ground_state": {"method": "r²SCAN+rVV10", "program": "dft", "energy_above_hull_meV_per_atom": 36, "magnetic_order": "none"}, "notes_on_the_results": {"notes": ["By Löwdin's projections, Br1's p orbital along the axis of Vzz holds 1.87 electrons, and the two across it 1.80 each on average; Br2's p orbital along the axis of Vzz holds 1.80 electrons, and the two across it 1.79 each on average; Br3's p orbital along the axis of Vzz holds 1.77 electrons, and the two across it 1.86 each on average. These counts move charge from anions to cations, so they compare only between sites with like neighbours, and to about 0.03 electron. In our tests an imbalance of under 0.2 electron followed the gradient poorly.", "Where the asymmetry is near 1, Vzz's sign and axis say little.", "The remaining notes are on the crystal's structure and ground state.", "The crystal's relaxation moved far from the starting structure."]}, "run_times": {"this_property": ["r²SCAN+rVV10 single point with electric field gradients (12 atoms, 80 k-points): 13 s on 16 vCPUs (Intel Xeon).", "r²SCAN+rVV10 single point (12 atoms, 80 k-points): 15 s on 16 vCPUs (Intel Xeon).", "Together these used 7.5 vCPU-minutes."]}}